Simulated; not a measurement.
{"formula": "BaCaCuTe3", "space_group": "Cmcm", "property": "band gap", "method": {"name": "HSE06, without phonons or spin–orbit coupling", "program": "dft", "known_error": "In our tests HSE06 closed several narrow gaps, of up to 0.3 eV, and an optical one of 0.75 eV. A zero can also be false where the real crystal has a lower symmetry."}, "notes": ["The calculation keeps the crystal's symmetry, so it could miss a gap that needs orbitals or charges to order, or atoms to pair."], "structure": {"cell": {"a": 4.481, "b": 14.134, "c": 11.829}, "sites": [["Ba", "4c", 0, 0.2533, 0.25], ["Ca", "4a", 0, 0, 0], ["Cu", "4c", 0, 0.5406, 0.25], ["Te", "4c", 0, 0.9447, 0.25], ["Te", "8f", 0, 0.3536, 0.5658]], "relaxed_in": "r²SCAN+rVV10", "starting_structure": "a calculated one from the Alexandria database"}, "values": {"band_gap_eV": 0.0, "band_gap_with_spin_orbit_eV": null}, "ground_state": {"method": "r²SCAN+rVV10", "program": "dft", "energy_above_hull_meV_per_atom": 70, "band_gap_eV": 0.0, "band_gap_with_spin_orbit_eV": 0.0, "magnetic_order": "none"}, "notes_on_the_results": {"notes": ["HSE06 with spin–orbit coupling wasn't run, since so plain a metal would have no gap with it either."]}, "run_times": {"this_property": ["HSE06 single point with band energies (12 atoms, 48 k-points, bands at 5 k-points): 26 s on 16 vCPUs (AMD EPYC).", "HSE06 single point (12 atoms, 48 k-points): 54 s on 16 vCPUs (Intel Xeon).", "Together these used 21 vCPU-minutes."]}}